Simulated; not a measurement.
{"formula": "Mg2InPN4", "space_group": "Pmn2_1", "property": "piezoelectric response", "method": {"name": "r²SCAN, from the Berry phases and stresses of strained cells, the Born charges and the vibrations at Γ, at 0 K", "program": "dft", "known_error": "In our tests of r²SCAN on three crystals like wurtzite, d₃₃ was 2 to 20% from the measured one, and a soft crystal's coefficients, or those whose electrons' and atoms' parts largely cancel, can be much further off."}, "notes": ["The coefficients are the independent ones of one domain, in Voigt's notation, with x along a and y in the plane of a and b. e is for a held strain, and d for a free crystal.", "The remaining notes are on the crystal's structure and ground state.", "The gap in r²SCAN is typically 20 to 30% too narrow, by our tests."], "structure": {"cell": {"a": 6.433, "b": 5.662, "c": 5.23}, "sites": [["Mg", "4b", 0.2472, 0.169, 0], ["In", "2a", 0, 0.3522, 0.4981], ["P", "2a", 0, 0.676, 0.9925], ["N", "2a", 0, 0.3938, 0.0828], ["N", "2a", 0, 0.6898, 0.6775], ["N", "4b", 0.2078, 0.8188, 0.1046]], "relaxed_in": "r²SCAN", "starting_structure": "a calculated one from the Alexandria database"}, "values": {"largest_longitudinal_e_C_per_m2": 1.23, "largest_longitudinal_d_pC_per_N": 6.1, "largest_shear_d_pC_per_N": 8.4, "size_of_hydrostatic_d_pC_per_N": 0.1, "largest_longitudinal_g_mV_m_per_N": 61.6, "largest_thickness_coupling_k2_percent": 5.6, "largest_shear_thickness_coupling_k2_percent": 7.5, "largest_clamped_film_e31f_C_per_m2": 1.02, "largest_harvesting_figure_GPa": 11.2, "e_C_per_m2": {"e15": 0.44, "e24": 0.43, "e31": 0.58, "e32": 0.66, "e33": -1.23}, "d_pC_per_N": {"d15": 5.4, "d24": 5.5, "d31": 2.8, "d32": 3.3, "d33": -6.1}, "elastic_constants_GPa": {"C11": 288, "C12": 107, "C13": 92.7, "C22": 268, "C23": 84.3, "C33": 290, "C44": 78.2, "C55": 81.4, "C66": 74.3}}, "ground_state": {"method": "r²SCAN", "program": "dft", "energy_above_hull_meV_per_atom": 8, "magnetic_order": "none"}, "notes_on_the_results": {"notes": ["The longitudinal e is largest in size along c, at −1.23 C/m². Of that, +0.50 comes from the electrons with the atoms held, and −1.73 from the atoms' shifts.", "A plate's most nearly longitudinal thickness vibration has a coupling k² of up to 5.6%, with the plate's normal along c. Along it, the static permittivity with the cell held is 9.9, and the stiffness against stretching is 290 GPa. A shear thickness vibration's k² is up to 7.5%, with the normal along (x, y, z) = (0.00, 0.56, 0.83). Its motion is along (x, y, z) = (0.00, 0.87, −0.49), with an e of 0.79 C/m² in size and a stiffness at zero field of 94.1 GPa. The static permittivity along that normal is 9.2.", "In a film that its substrate holds in the plane, the transverse coefficient e₃₁,f, which is the charge on its faces for a stretch in the plane, is up to 1.02 C/m² in size, with the film's normal along c. With that normal, e₃₁,f is +1.02 C/m² for a stretch along (x, y, z) = (0.00, 1.00, 0.00), against +0.98 for one across that. Of the +1.02, −0.46 comes from the electrons with the atoms held, and +1.48 from the atoms' shifts. The harvesting figure e₃₁,f²/ε is up to 11.2 GPa, with the normal along c, where the film's relative permittivity is 10.5.", "In size, the largest longitudinal d is 6.1 pC/N, along c. The largest voltage coefficient g of a plate with electrodes on its faces, which is d over the free crystal's permittivity, both along its normal, is 61.6 mV m/N, along c. The largest shear coefficient of any cut is 8.4 pC/N in size, with the field along (x, y, z) = (0.00, 0.52, 0.85), and the shear in a plane that contains the field. The hydrostatic coefficient, which is the polarisation that an equal pressure on all sides gives, is 0.1 pC/N in size. For a field along the polar axis, in whichever sense gives the larger result, the least of the three principal strain coefficients is −3.3 pC/N."]}, "run_times": {"this_property": ["r²SCAN DFPT Γ-point phonons, permittivity and Born charges with their ground state (16 atoms, 96 k-points, further k-points of its own for the field's response): 52 s on 16 vCPUs (AMD EPYC).", "r²SCAN single point with Berry-phase polarisation, 7 runs (16 atoms, 100 k-points): 33 to 48 s each on 4 vCPUs (AMD EPYC), summing to 4.9 min.", "Together these used 33 vCPU-minutes."]}}